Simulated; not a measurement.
{"formula": "IrPTe", "space_group": "P2_13", "property": "Seebeck coefficient against doping and temperature", "of": {"carriers": "holes"}, "method": {"name": "Boltzmann equation at a constant relaxation time, on r²SCAN's bands with spin–orbit coupling", "program": "The DFT code and BoltzTraP2 26.3.1", "known_error": "In our only tests with gaps over 1 eV in r²SCAN, on three oxides and TiCoSb, whose gaps reach 2.2 eV, it fell short of all 14 measured coefficients, typically by a third."}, "notes": ["BoltzTraP2 interpolated the bands from 198 k-points that symmetry leaves distinct, and misses further points near the edges by about 2 meV.", "Each mass is that of one parabolic band with as many holes and the same conductivity or Seebeck coefficient. Those are of the holes alone, and count the undoped crystal's own among them.", "While one sign of carrier conducts, the coefficient depends on how the relaxation time changes with energy, and not on its length. The second set of values has scattering in proportion to the density of states, which in doped crystals missed measurements by more, nearly always falling short, and sometimes had the wrong sign.", "Doping only moves the Fermi level in the static crystal's bands, which is crude at 10²¹ per cm³. Phonon drag and polarons are left out, and whether the crystal can be so doped or so heated isn't calculated."], "caution": "Some of these results are doubtful; see the notes after them.", "values": {"net_doping_per_cm3": [1e+18, 1e+19, 1e+20, 1e+21], "seebeck_coefficient_microvolt_per_K": {"300 K": [528, 332, 155, 50], "600 K": [635, 437, 247, 94], "900 K": [646, 500, 306, 133]}, "seebeck_coefficient_with_scattering_by_density_of_states_microvolt_per_K": {"300 K": [467, 272, 99, -6], "600 K": [558, 361, 170, 15], "900 K": [482, 418, 225, 50]}, "conductivity_over_relaxation_time_1e18_per_ohm_m_s": {"300 K": [0.072, 0.71, 6.8, 48], "600 K": [0.058, 0.58, 5.6, 40], "900 K": [0.047, 0.43, 4.2, 32]}, "undoped_seebeck_coefficient_microvolt_per_K": {"600 K": 308, "900 K": 172}, "undoped_seebeck_coefficient_with_scattering_by_density_of_states_microvolt_per_K": {"600 K": -246, "900 K": -235}, "undoped_conductivity_over_relaxation_time_1e18_per_ohm_m_s": {"600 K": 0.00034, "900 K": 0.017}, "undoped_carriers_of_each_sign_per_cm3": {"600 K": 3600000000000000.0, "900 K": 2.2e+17}, "fermi_level_below_the_valence_band_top_eV": {"300 K": [-0.09, -0.03, 0.05, 0.2], "600 K": [-0.25, -0.13, 0.0, 0.17], "900 K": [-0.44, -0.27, -0.08, 0.13]}, "conductivity_mass_in_electron_masses": {"300 K": [0.39, 0.4, 0.42, 0.59], "600 K": [0.48, 0.48, 0.51, 0.71], "900 K": [0.65, 0.65, 0.67, 0.89]}, "seebeck_mass_in_electron_masses": {"300 K": [1.3, 1.3, 1.4, 1.7], "600 K": [1.5, 1.5, 1.5, 1.7], "900 K": [1.6, 1.6, 1.7, 1.7]}, "highest_power_factor_over_relaxation_time_1e10_W_per_m_K2_s": {"300 K": 17, "600 K": 43, "900 K": 60}, "doping_at_that_power_factor_per_cm3": {"300 K": 3e+20, "600 K": 4e+20, "900 K": 6e+20}, "seebeck_coefficient_at_that_power_factor_microvolt_per_K": {"300 K": 97, "600 K": 151, "900 K": 172}, "with_a_coefficient_of_at_least_100_microvolt_per_K": {"highest_power_factor_over_relaxation_time_1e10_W_per_m_K2_s": {"300 K": 17}, "doping_at_that_power_factor_per_cm3": {"300 K": 3e+20}, "seebeck_coefficient_at_that_power_factor_microvolt_per_K": {"300 K": 102}}, "gap_of_these_bands_eV": 1.03}, "structure": {"cell": {"a": 6.063}, "sites": [["Ir", "4a", 0.2702, 0.2702, 0.2702], ["P", "4a", 0.8686, 0.8686, 0.8686], ["Te", "4a", 0.6295, 0.6295, 0.6295]], "relaxed_in": "r²SCAN", "starting_structure": "a calculated one from the Alexandria database"}, "ground_state": {"method": "r²SCAN", "program": "dft", "energy_above_hull_meV_per_atom": 7, "magnetic_order": "none"}, "notes_on_the_results": {"notes": ["The undoped crystal's own electrons and holes change the coefficient by 10 μV/K or more up to 10¹⁸ per cm³ at 900 K, and the second set's often at heavier doping and lower temperature too. Those values hang on the gap, and on giving electrons and holes the same relaxation time. r²SCAN usually makes a gap too narrow. HSE06 gives these bands a gap of 1.45 eV.", "The bands have a gap of 1.03 eV, against a gap of 1.12 eV without spin–orbit coupling.", "Within 0.3 eV of their top, the valence bands have maxima at a point near k = (0.37, 0.37, 0) (12 valleys, in one spin–orbit branch), at a point near k = (0.38, 0.37, 0) (12 valleys, in one spin–orbit branch, 0.14 eV lower) and at a point near k = (0.48, 0.38, 0.02) (6 valleys, in one spin–orbit branch, 0.30 eV lower). Here k is in the reciprocal axes of the conventional cell. Valleys with a barrier of under 15 meV between them count as one. Where the coupling parts the spins, a valley that is named for a point may lie beside it.", "The undoped values hang on the gap, and the coefficient above all on the assumption that electrons and holes have the same relaxation time. At 600 and 900 K the two sets disagree even in its sign, so the bands alone don't settle it. At 600 K they hold only for a perfect crystal, since a real one's defects can outnumber so few carriers. At 600 K the coefficient can be tens of μV/K off, since the sums count no state over 18 kT from the Fermi level. At 300 K the gap is too wide for the sums to give them.", "The highest power factor is sought among the dopings of 10¹⁷ to 10²¹ per cm³ that give the coefficient the carriers' own sign, and leave the Fermi level within 0.5 eV of the gap. At 300 K its coefficient is under 100 μV/K in size, so the carriers' own conduction of heat would leave a poor thermoelectric.", "The remaining notes are on the crystal's structure and ground state.", "Learned potentials relaxed some other structures of this formula and put them higher, and DFT didn't calculate them, so one may still be lower.", "Without spin–orbit coupling, a narrow gap in r²SCAN of a compound of Sb, Te, Hg or Tl can be too wide as well as too narrow."]}, "run_times": {"this_property": ["r²SCAN+SOC single point with band energies, 3 runs (12 atoms, 54 k-points): from 21 s (bands at 22 k-points) to 70 s (bands at 119 k-points) on 16 vCPUs (Intel Xeon), summing to 2.5 min.", "BoltzTraP2, band interpolation and Boltzmann transport (12 atoms, 18 bands, 198 irreducible k-points): 6 s on 4 vCPUs (AMD EPYC).", "BoltzTraP2, band interpolation and search for valleys (12 atoms, 18 bands, 198 irreducible k-points): 2 s on 4 vCPUs (AMD EPYC).", "Together these used 40 vCPU-minutes."]}}